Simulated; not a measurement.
{"formula": "CoZn2Si", "space_group": "P6_3/mmc", "property": "Bader charges", "method": {"name": "r²SCAN, with Bader's analysis of the density", "program": "our DFT code", "known_error": "In our tests on over 100 crystals, our DFT code's and VASP's mean charges of an element differed by 0.01 e in the median, and by about 0.3 e at most, in perchlorates, where our DFT code's match a calculation with all the electrons."}, "notes": ["A Bader charge is not an oxidation state: in a salt it's usually smaller, and in an alloy it also counts how the atoms share the space.", "Our own script averages the atoms' charges, and gives any maximum of the density on a bond between two like atoms of a non-metal or metalloid to those atoms.", "Electrons between the atoms, as in an electride, count as an atom's unless the density has a maximum there.", "The remaining notes are on the crystal's structure and ground state.", "r²SCAN puts the magnetic metals Cr, Fe and Co too low in energy beside many of their compounds, so one that has been made can seem unstable, most of all where that element is among its competing phases."], "values": {"mean_charges_e": {"Co": -0.8, "Zn": 0.29, "Si": 0.22}, "mean_basin_volumes_Å3": {"Co": 13.3, "Zn": 12.3, "Si": 13.9}}, "structure": {"cell": {"a": 3.87, "c": 7.975}, "sites": [["Co", "2c", "1/3", "2/3", 0.25], ["Zn", "4f", "1/3", "2/3", 0.5754], ["Si", "2b", 0, 0, 0.25]], "relaxed_in": "r²SCAN", "starting_structure": "a calculated one from the Alexandria database"}, "ground_state": {"method": "r²SCAN", "program": "our DFT code", "energy_above_hull_meV_per_atom": 75, "magnetic_order": "none"}, "run_times": {"this_property": ["Our DFT code, r²SCAN single point with Bader charges (8 atoms, 1,183 k-points): 44 s on 4 vCPUs (Intel Xeon)."]}}